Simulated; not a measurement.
{"material": "amorphous Hf₈₅Y₁₅ oxide", "nominal_atomic_percent": {"Hf": 29.06, "O": 65.81, "Y": 5.13}, "how_its_cells_were_made": "The learned potential PET-MAD-S 1.6 cooled 6 melts of about 100 atoms (starting temperature 4300 to 4400 K) at 94 to 290 K/ps, with its pressure corrected to DFT's, to 45% of their starting temperature, and then to 300 K in a few ps. VASP, in r²SCAN+rVV10 without spin, then relaxed each glass's atoms and volume at 0 K. Springs kept the hot anions from pairing. So fast a quench leaves more disorder than a real glass has, and the composition may really crystallise or unmix.", "cell": "Number 2 of 6. One cell's values scatter about the glass's.", "atoms_in_the_cell": {"Hf": 29, "O": 64, "Y": 4}, "structure": {"method": "A learned potential's quench, last relaxed in r²SCAN+rVV10 by our DFT code.", "cubic_cell_side_angstrom": 10.665, "positions_angstrom": {"Hf": [[7.95, 6.28, 4.44], [0.76, 9.31, 8.46], [2.83, 1.81, 9.31], [1.99, 9.54, 1.24], [7.91, 7.16, 8.7], [9.96, 8.61, 2.98], [5.97, 10.16, 9.11], [2.04, 8.53, 5.11], [0.12, 6.1, 6.07], [0.26, 4.56, 9.2], [2.14, 4.55, 3.94], [6.32, 2.95, 3.27], [9.03, 8.95, 6.34], [0.24, 2.52, 1.63], [7.73, 10.61, 3.83], [4.82, 1.23, 0.97], [2.83, 4.5, 0.74], [9.47, 3.34, 5.26], [8.14, 2.34, 0.15], [8.92, 9.99, 0.21], [10.46, 1.46, 7.86], [6.68, 1.58, 6.34], [5.39, 7.94, 0.47], [5.29, 4.69, 9.43], [5.61, 4.82, 6.2], [0.76, 0.92, 4.26], [3.8, 1.48, 4.91], [2.67, 4.07, 7.06], [8.06, 4.0, 8.06]], "O": [[0.07, 1.89, 5.93], [7.59, 4.39, 5.63], [9.5, 1.14, 1.0], [5.49, 2.83, 5.15], [7.56, 0.65, 9.8], [1.68, 0.51, 8.4], [1.13, 0.75, 2.27], [9.29, 3.77, 1.1], [3.41, 2.22, 6.78], [4.13, 6.01, 10.55], [10.52, 8.03, 5.11], [9.77, 5.23, 4.53], [4.28, 5.51, 7.67], [6.78, 5.63, 7.87], [7.82, 2.01, 4.3], [4.55, 3.29, 0.47], [5.58, 10.03, 0.59], [1.84, 6.5, 4.66], [2.95, 0.54, 0.49], [8.99, 6.88, 2.7], [1.18, 2.98, 8.16], [7.07, 3.83, 9.99], [7.07, 4.74, 2.98], [10.34, 2.59, 3.56], [5.97, 6.5, 5.09], [4.81, 8.47, 9.15], [1.88, 8.69, 10.01], [10.06, 10.62, 9.32], [3.74, 4.64, 5.32], [2.3, 2.47, 4.16], [7.55, 8.62, 10.17], [9.8, 4.52, 7.16], [7.2, 8.69, 7.56], [6.81, 1.84, 1.66], [7.75, 8.53, 4.57], [7.88, 10.59, 5.93], [1.94, 8.24, 7.14], [9.12, 5.59, 9.44], [9.78, 8.09, 8.22], [9.77, 10.37, 4.1], [1.1, 4.26, 5.67], [1.54, 2.87, 0.03], [6.2, 7.18, 2.11], [2.43, 10.63, 5.03], [5.75, 0.21, 4.56], [4.54, 1.89, 2.9], [3.63, 8.3, 1.59], [6.56, 6.35, 10.23], [9.5, 2.84, 9.23], [3.37, 3.81, 9.08], [10.53, 10.22, 6.8], [1.3, 4.24, 2.14], [1.49, 5.63, 10.35], [3.63, 5.07, 2.58], [1.35, 5.69, 7.79], [5.56, 0.16, 7.21], [8.49, 2.23, 7.01], [4.77, 1.15, 9.49], [3.98, 8.36, 4.88], [10.55, 9.03, 1.05], [8.72, 6.81, 6.33], [8.26, 9.65, 2.15], [6.11, 3.24, 7.63], [1.37, 8.88, 3.14]], "Y": [[5.82, 8.99, 5.86], [2.89, 7.0, 8.94], [8.0, 5.65, 1.14], [4.47, 6.9, 3.33]]}}, "density": {"method": "The volume that VASP's r²SCAN+rVV10 gave after the learned potential's quench.", "known_error": "It was 4% from the measured density (root mean square) in 45 oxide glasses and dense films.", "g_per_cm3": 8.97}, "thermal_conductivity": {"method": "Calculated by the harmonic theory of Allen and Feldman, in r²SCAN+rVV10 without spin, by our plane-wave PAW DFT code. That relaxed the cell's atoms again at its volume, to 0.003 eV/Å, and found its force constants by perturbation theory, at 500 eV and Γ. They were interpolated to 4×4×4 wavevectors, with the long-ranged forces of the Born charges. A mode's diffusivity sums its couplings to the others by the heat flux, and we gave that sum's delta function a Gaussian's standard deviation of 1.1 meV, which is four spacings of the lower half of the modes. The modes have Bose–Einstein statistics, and the structure is frozen at every temperature. Anharmonicity, the long free paths of sound waves, any electrons' heat and a film's interfaces are left out.", "known_error": "It usually reads low, and it failed its check on films. For about 55 bulk oxide glasses at room temperature, it gave a median 0.8 of the measured value, and 0.65 to 1.1 for eight in ten. About a quarter of those were measured as diffusivities, which we multiplied by our own heat capacities. For 19 oxide and nitride films the median was 0.8 too, but that range was 0.5 to 1.6, and it predicted the changes between one laboratory's films no better than assuming none. In–Zn and In–Ga–Zn oxides read 0.45 to 0.75, and no oxide of Hf or Zr could be checked. Other temperatures are nearly unchecked, and the cold values can be much lower still, as Si₃N₄'s was at 100 K.", "at_300_k_w_per_m_k": 0.834, "along_x_y_and_z_at_300_k_w_per_m_k": [0.863, 0.821, 0.818], "by_temperature_w_per_m_k": {"100 K": 0.408, "150 K": 0.567, "200 K": 0.686, "250 K": 0.773, "300 K": 0.834, "400 K": 0.91, "500 K": 0.952, "600 K": 0.977}}, "dielectric_response": {"method": "Perturbation theory in r²SCAN+rVV10 by our DFT code, on a shifted 2×2×2 mesh, with the ions' part from the harmonic modes at Γ. One soft mode can dominate that part in a cell.", "known_error": "These weren't themselves checked against measurements. In 356 oxide cells both constants were a median 2% above those of a method in VASP, whose static constant erred by about 25% against measured oxides. That one was 1.6 to 1.8 times too high for five of nine films with much La or Zr, and only 0.4 to 0.6 of the four highest measured constants, those of Nb₂O₅, SrTa₂O₆, LaLuO₃ and a bismuth borate.", "electronic_dielectric_constant": 4.35, "static_dielectric_constant": 19.8, "mean_born_charges_e": {"Hf": 4.96, "O": -2.5, "Y": 4.02}}, "notes_on_the_results": {"remarks": ["1 of the 6 melts showed Bragg peaks at first, and ended amorphous only when cooled again, faster."]}, "run_times": ["r²SCAN+rVV10 relaxation, perturbation theory with a field and Allen–Feldman sums in our DFT code (97 atoms): 812 s on 16 vCPUs (AMD EPYC)."]}